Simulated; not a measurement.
{"formula": "Zn7Sb2O12", "space_group": "C2/c", "property": "band gap", "method": {"name": "HSE06, without phonons or spin–orbit coupling, but for the values that name the coupling", "program": "dft", "known_error": "In our tests on 31 oxides and halides of Zn, Cd, Ga, In, Ge, Sn or Sb, HSE06's gap was nearly always narrower than the measured one, by 0.55 eV on average."}, "notes": ["The change that spin–orbit coupling makes to the gap is from HSE06 made self-consistent with it."], "values": {"band_gap_eV": 2.61, "gap_type": "direct", "valence_top_at": "Γ", "conduction_bottom_at": "Γ", "least_direct_gap_eV": 2.61, "band_gap_with_spin_orbit_eV": 2.61, "least_direct_gap_with_spin_orbit_eV": 2.61}, "structure": {"cell": {"a": 8.597, "b": 8.646, "c": 13.388, "beta": 106.89}, "sites": [["Zn", "4a", 0, 0, 0], ["Zn", "4c", 0.25, 0.25, 0], ["Zn", "4e", 0, 0.8556, 0.25], ["Zn", "8f", 0.0758, 0.2365, 0.1612], ["Zn", "8f", 0.155, 0.3562, 0.5769], ["Sb", "8f", 0.1717, 0.4934, 0.3355], ["O", "8f", 0.0183, 0.2301, 0.006], ["O", "8f", 0.073, 0.4946, 0.1754], ["O", "8f", 0.1027, -0.0031, 0.1714], ["O", "8f", 0.1586, 0.265, 0.3273], ["O", "8f", 0.1747, 0.2783, 0.8352], ["O", "8f", 0.2404, 0.4971, 0.4889]], "relaxed_in": "r²SCAN", "starting_structure": "a calculated one from the Materials Project"}, "ground_state": {"method": "r²SCAN", "program": "dft", "energy_above_hull_meV_per_atom": 17, "band_gap_eV": 1.36, "band_gap_with_spin_orbit_eV": 1.37, "magnetic_order": "none"}, "notes_on_the_results": {"notes": ["The remaining notes are on the crystal's structure and ground state.", "The crystal lies 17 meV per atom above another structure of this formula, in space group Cmme."]}, "run_times": {"this_property": ["HSE06 single point with band energies (42 atoms, 48 k-points, bands at 3 k-points): 62 s on 32 vCPUs (Intel Xeon).", "HSE06 single point (42 atoms, 9 k-points): 27 s on 16 vCPUs (Intel Xeon).", "HSE06+SOC single point (42 atoms, 9 k-points): 2.1 min on 32 vCPUs (Intel Xeon).", "Together these used 1.8 vCPU-hours."]}}